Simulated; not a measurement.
{"formula": "CsPdF3", "space_group": "Pm-3m", "property": "Bader charges", "method": {"name": "r²SCAN, with Bader's analysis of the density", "program": "our DFT code", "known_error": "In our tests on over 100 crystals, our DFT code's and VASP's mean charges of an element differed by 0.01 e in the median, and by about 0.3 e at most, in perchlorates, where our DFT code's match a calculation with all the electrons."}, "notes": ["A Bader charge is not an oxidation state: in a salt it's usually smaller, and in an alloy it also counts how the atoms share the space.", "Our own script averages the atoms' charges, and gives any maximum of the density on a bond between two like atoms of a non-metal or metalloid to those atoms.", "The remaining notes are on the crystal's structure and ground state.", "r²SCAN can choose the wrong magnetic order, or give one to a crystal that really has none."], "caution": "The crystal's structure or ground state is in some doubt; see the notes after the results.", "structure": {"cell": {"a": 4.37}, "sites": [["Cs", "1a", 0, 0, 0], ["Pd", "1b", 0.5, 0.5, 0.5], ["F", "3c", 0, 0.5, 0.5]], "relaxed_in": "r²SCAN", "starting_structure": "a calculated one from the Open Quantum Materials Database"}, "values": {"mean_charges_e": {"Cs": 0.92, "Pd": 1.28, "F": -0.73}, "mean_basin_volumes_Å3": {"Cs": 29.7, "Pd": 14.3, "F": 13.2}}, "ground_state": {"method": "r²SCAN", "program": "our DFT code", "energy_above_hull_meV_per_atom": 0, "magnetic_order": "antiferromagnetic"}, "notes_on_the_results": {"notes": ["The remaining notes are on the crystal's structure and ground state.", "Without a U, the gap in r²SCAN of a compound with moments on an open d shell can be several times too narrow."]}, "run_times": {"this_property": ["Our DFT code, r²SCAN single point with Bader charges (10 atoms, 6×6×6 k-mesh, spin-polarised): 15 s on 4 vCPUs (Intel Xeon)."]}}